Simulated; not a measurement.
{"reaction": "[Pt(OH)₄(H₂O)₂] + Cl⁻ + H⁺ ⇌ [PtCl(OH)₃(H₂O)₂] + H₂O", "what": "Exchange of hydroxide, oxide or water for Cl⁻, and a proton, to give Pt(IV) with 1 × chloride, at a net charge of 0", "ligand": {"name": "chloride", "as_a_neutral_molecule": "HCl", "SMILES_without_its_movable_protons,_and_with_its_donors_numbered": "[Cl-:1]"}, "about": "An equilibrium in water at 25 °C and infinite dilution, of the sort that decides what wet etches, cleans and polishes dissolve and keep in solution. A complex here has one central atom, and is given in its lowest form found, with whatever number of bound waters that has. Ions and ligands are crossed to fill series, so many of these species would really precipitate, polymerise or react further, or form too slowly to be seen, and none of that is considered.", "series": ["Exchange of hydroxide, oxide or water for Cl⁻, and a proton, to give M(IV) with 1 × chloride, at a net charge of 0", "Exchange of hydroxide, oxide or water for L, with a charge of −1, and a proton, to give Pt(IV) with 1 × L, at a net charge of 0", "Exchange of hydroxide, oxide or water for Cl⁻, and a proton, to give Pt(IV) with n × chloride, at a net charge of 0", "Exchange of hydroxide, oxide or water for Cl⁻, and a proton, to give Pt(IV) with 1 × chloride, at a net charge of q"], "method": {"solvent": "There are two models of the water, both inside a continuum. The fuller one gives each solute 12 explicit outer waters, beyond any that are bound to its centre. The other has no outer waters. The continuum has no hydrogen bonds, and hydrates small or highly charged ions too weakly, so without outer waters a reaction that neutralises charge is often too favourable by many powers of ten.", "structures": "The learned potential OrbMol-v2, with a cheap continuum and corrections from DFT, searched the number of bound waters, the donors, the protons' places, the shape and the conformation. The lowest forms were then relaxed in B3LYP-D4 by PySCF, in C-PCM water with SMD's radii, with def2-SVP on H to F, def2-TZVP on heavier atoms (less the main groups' f functions), and diffuse functions on N, chalcogens and halogens. They were ranked by their free energy in ωB97M-V, the main method, less 8 kJ/mol for each bound water, which is our estimate of its gain from outer waters. The lowest was given outer waters, as were any close second and any likely form with one or two more bound waters, which may last only among outer ones. The lowest of those was then taken, by that method and the potential's vibrations, or by DFT's own where those were in doubt. It's used in every method. The model with no outer waters uses the form from which that cluster was begun, which needn't be its own lowest. Except under its clusters, a species is described below as it is with no outer waters.", "outer_waters": "The learned potential searched about 250 arrangements of the outer waters on that form, and B3LYP-D4 relaxed the whole of the likeliest cluster in which the solute keeps its protons and ligands. Its vibrations are from one-sided differences of DFT's forces, less the potential's estimate of their anharmonic error. A solute X has the chemical potential of X(H₂O)₁₂, less that of (H₂O)₁₂ at a twelfth of the liquid's concentration. One minimum so stands for the liquid's many arrangements. Bound waters may come off as it relaxes, which leaves more than 12 outer ones, and those further ones are subtracted at water's own chemical potential. The solute's conformation isn't searched again among the waters, so it may keep an inner hydrogen bond that they would really open. A free ligand, or an ion with only water's ligands, usually has the mean of two or three independent searches. Any CCSD(T) value with outer waters is ωB97M-V's, plus what CCSD(T) changes in the reaction without them, in which each proton is for this counted as H₃O⁺ less H₂O. There is none if a species has another form among the waters.", "free_energies": "All methods share the terms for nuclear motion: a rigid rotor with B3LYP-D4's unscaled harmonic vibrations, from differences of its forces, with Grimme's free-rotor entropy for modes under about 100 cm⁻¹. Small imaginary wavenumbers, which waters' nearly free turns often give, count as real. The terms include the spin's multiplicity and the symmetry number, which for a complex and its clusters is that of its donors on the nearest ideal polyhedron, halved if it's chiral and its ligand isn't. A linear complex has the whole molecule's, if that is larger. Other forms, conformers and orbital degeneracy aren't counted. Solutes are at 1 mol/L, and water is the pure liquid.", "energies": "Final energies are single points by PySCF, in the def2-TZVPD basis with density fitting, in SMD's continuum of water at 25 °C, with SMD18's radii for Br and I and at least 2 Å for each metal. Elements past Kr have def2's scalar-relativistic core potentials, and there is no other relativity, no spin–orbit coupling and no counterpoise correction. The second continuum is C-PCM, with 1.2 times the van der Waals radii (1.32 Å for H, and at least 2.4 Å for metals) and no surface tensions. The values in a vacuum are on the same structures. There most ions with two or more negative charges don't bind their last electrons, which only the basis holds in. CCSD(T) is a composite estimate of its basis limit in a vacuum, with ωB97M-V's solvation energy added: Hartree–Fock in quadruple zeta, MP2's correlation extrapolated from triple and quadruple zeta (both by PySCF), and Psi4's DLPNO-CCSD(T) less its local MP2 in triple zeta, with its normal cut-offs, but for a tight one on pairs and looser ones on triples. The bases are jun-cc-pV(n+d)Z for H, B to F and Al to Cl, cc-pwCVnZ for the d block, and aug-cc-pwCVnZ less its highest diffuse shell for the heavier p block, with core potentials from Cu on. The d block's outer cores and the heavier p block's d shells are correlated, and other cores are frozen. On 14 small reactions of ours, the local approximation was 0.014 eV (0.6% of their mean size) from canonical CCSD(T) on average, and at most 0.04 eV (3%), and bound every complex a little too weakly.", "water": "With outer waters, a water molecule's chemical potential is the step from (H₂O)₁₂ to (H₂O)₁₃, by the means of about 16 searches of each. Without them, it's that of one molecule in the continuum, at 55.34 mol/L.", "protons": "With outer waters, the proton's chemical potential is calculated, as the step from (H₂O)₁₂ to H⁺(H₂O)₁₂. Without them it isn't calculated: its hydration free energy is −1112.5 kJ/mol, which Tissandier and colleagues derived from measurements (as given by Kelly, Cramer and Truhlar, J. Phys. Chem. B 111, 408).", "properties": "Charges, spins and Wiberg's bond orders are of ωB97M-V's orbitals in SMD, in intrinsic atomic orbitals that are built on the free atoms' Hartree–Fock orbitals. The frontier levels are that calculation's too, where the lowest empty one is often a diffuse state, and the dipole is about the centre of mass.", "tests": "Of 464 species that were searched again with twice the starts, 13 came out over 14 kJ/mol lower with outer waters, which is 2.5 powers of ten in a constant, and 13 as much higher. The largest fall was 25 kJ/mol. Of 925 searches of outer waters on ions that had several, 1 ended over 25 kJ/mol above their middle one, or the lower of two. Such a stray is left out, but wouldn't be noticed in a complex with a ligand, which nearly always has only one. In 189 reactions with no outer waters, ωB97M-V/def2-QZVPPD was 2.9 kJ/mol from the main method on average (4.2% of their free energies' mean size). In 189 reactions with no outer waters, ωB97M-V by Psi4 was 0.9 kJ/mol from the main method on average (1.3% of their free energies' mean size).", "runs": "The runs below include those on rival forms, whose warnings needn't apply to the forms that are used."}, "results": [{"model": "with 12 outer waters", "equation": "[Pt(OH)₄(H₂O)₂] + Cl⁻ + H⁺ ⇌ [PtCl(OH)₃(H₂O)₂] + H₂O", "known_error": "We found too few measured constants of this sort to check it. As a rough guide, this is the check of our binding constants. Against 553 binding constants that were measured, or follow from measured constants, ωB97M-V's values with 12 outer waters were 2.5 powers of ten off on average (50% of their mean size), with a mean error of +1.8.", "scatter": "Independent searches of one solute's outer waters scatter by about 6 kJ/mol, which here is a standard deviation of about 1.3 in the value.", "log₁₀ K of exchange": {"ωB97M-V": 6.5, "PBE0-D3(BJ)": 6.1, "r²SCAN-D4": 5.1, "CCSD(T)": 8.4}, "agreement": "The 4 methods agree in sign, and span 3.3, or 51% of ωB97M-V's value. They share the structures and the model of the water, whose errors aren't in that spread."}, {"model": "with no outer waters", "equation": "[Pt(OH)₄(H₂O)₂] + Cl⁻ + H⁺ ⇌ [PtCl(OH)₃(H₂O)₂] + H₂O", "known_error": "We found too few measured constants of this sort to check it. As a rough guide, this is the check of our binding constants. Against 553 binding constants that were measured, or follow from measured constants, ωB97M-V's values with no outer waters were 9.3 powers of ten off on average (185% of their mean size), with a mean error of +9.3.", "log₁₀ K of exchange": {"ωB97M-V": 12.7, "PBE0-D3(BJ)": 16.2, "r²SCAN-D4": 14.9, "LC-ωPBE-D3(BJ)": 15.7, "CCSD(T)": 16.2}, "agreement": "The 5 methods agree in sign, and span 3.5, or 28% of ωB97M-V's value. They share the structures and the model of the water, whose errors aren't in that spread.", "in_another_continuum": {"ωB97M-V in C-PCM": 9.9}}], "free_energy's_parts_kJ_per_mol": {"ωB97M-V energy in a vacuum": -1478.4, "ωB97M-V SMD solvation": 249.7, "the protons' cited hydration": 1112.5, "B3LYP-D4 nuclear motion, with spin and symmetry": 43.9, "total with no outer waters": -72.3, "ωB97M-V change to the model with outer waters": 35.2, "total with 12 outer waters": -37.1}, "species": [{"species": "[Pt(OH)₄(H₂O)₂]", "spin": "singlet", "spins_tried": ["singlet"], "coordination_number": 6, "shape": "octahedral", "opposite_each_other": ["H₂O and OH", "H₂O and OH", "OH and OH"], "bonds_to_the_centre": [{"donor": "OH", "B3LYP-D4_lengths_Å": [1.96, 1.961, 2.013, 2.013], "ωB97M-V_bond_orders": [0.61, 0.61, 0.46, 0.46]}, {"donor": "H₂O", "B3LYP-D4_lengths_Å": [2.11, 2.11], "ωB97M-V_bond_orders": [0.27, 0.27]}], "ωB97M-V_charges_e": {"Pt": 1.73, "H₂O, on average": 0.2, "OH, on average": -0.53}, "most_positive_proton": {"on": "O", "ωB97M-V_charge_e": 0.446, "B3LYP-D4_bond_length_Å": 0.976}, "ωB97M-V_levels_eV": {"highest filled": -9.927, "lowest empty": 0.267}, "ωB97M-V_dipole_D": 5.08, "ωB97M-V_SMD_solvation_energy_kJ_per_mol": -150.3, "CCSD_T1_diagnostic": 0.0178, "B3LYP-D4_zero_point_energy_kJ_per_mol": 275.7, "symmetry_number": 2, "searched": {"relaxations by the learned potential": 264, "constitutions ranked by DFT": 6, "forms that DFT began to relax": 5}, "its_clusters_with_outer_waters": [{"hydrogen_bonds_given_to_the_outer_waters": 7, "hydrogen_bonds_taken_from_them": 9, "ωB97M-V_charge_on_them_e": -0.14, "B3LYP-D4_bonds_to_the_centre_Å": {"OH": [1.979, 1.993, 2.022, 2.022], "H₂O": [2.074, 2.089]}, "ωB97M-V_chemical_potential_less_that_with_no_outer_waters_kJ_per_mol": -37.2}, {"hydrogen_bonds_given_to_the_outer_waters": 7, "hydrogen_bonds_taken_from_them": 8, "ωB97M-V_charge_on_them_e": -0.11, "B3LYP-D4_bonds_to_the_centre_Å": {"OH": [1.987, 1.99, 2.021, 2.023], "H₂O": [2.07, 2.08]}, "ωB97M-V_chemical_potential_less_that_with_no_outer_waters_kJ_per_mol": -41.6}, {"hydrogen_bonds_given_to_the_outer_waters": 5, "hydrogen_bonds_taken_from_them": 8, "ωB97M-V_charge_on_them_e": -0.11, "B3LYP-D4_bonds_to_the_centre_Å": {"OH": [1.981, 1.986, 2.012, 2.028], "H₂O": [2.068, 2.076]}, "ωB97M-V_chemical_potential_less_that_with_no_outer_waters_kJ_per_mol": -37.9}]}, {"species": "Cl⁻", "spin": "singlet", "ωB97M-V_most_negative_donor's_charge_e": -1.0, "ωB97M-V_levels_eV": {"highest filled": -8.9, "lowest empty": 2.17}, "ωB97M-V_dipole_D": 0.0, "ωB97M-V_SMD_solvation_energy_kJ_per_mol": -269.7, "CCSD_T1_diagnostic": 0.0066, "B3LYP-D4_zero_point_energy_kJ_per_mol": 0.0, "symmetry_number": 1, "its_clusters_with_outer_waters": [{"hydrogen_bonds_given_to_the_outer_waters": 0, "hydrogen_bonds_taken_from_them": 4, "ωB97M-V_charge_on_them_e": -0.25, "ωB97M-V_chemical_potential_less_that_with_no_outer_waters_kJ_per_mol": -32.2}, {"hydrogen_bonds_given_to_the_outer_waters": 0, "hydrogen_bonds_taken_from_them": 4, "ωB97M-V_charge_on_them_e": -0.27, "ωB97M-V_chemical_potential_less_that_with_no_outer_waters_kJ_per_mol": -30.5}, {"hydrogen_bonds_given_to_the_outer_waters": 0, "hydrogen_bonds_taken_from_them": 4, "ωB97M-V_charge_on_them_e": -0.26, "ωB97M-V_chemical_potential_less_that_with_no_outer_waters_kJ_per_mol": -31.9}]}, {"species": "[PtCl(OH)₃(H₂O)₂]", "spin": "singlet", "spins_tried": ["singlet"], "coordination_number": 6, "shape": "octahedral", "opposite_each_other": ["Cl and OH", "H₂O and OH", "H₂O and OH"], "bonds_to_the_centre": [{"donor": "Cl", "B3LYP-D4_lengths_Å": [2.374], "ωB97M-V_bond_orders": [0.45]}, {"donor": "OH", "B3LYP-D4_lengths_Å": [1.96, 1.96, 1.993], "ωB97M-V_bond_orders": [0.61, 0.61, 0.5]}, {"donor": "H₂O", "B3LYP-D4_lengths_Å": [2.112, 2.114], "ωB97M-V_bond_orders": [0.27, 0.27]}], "ωB97M-V_charges_e": {"Pt": 1.64, "Cl": -0.58, "OH, on average": -0.49, "H₂O, on average": 0.2}, "most_positive_proton": {"on": "O", "ωB97M-V_charge_e": 0.45, "B3LYP-D4_bond_length_Å": 0.975}, "ωB97M-V_levels_eV": {"highest filled": -9.954, "lowest empty": -0.127}, "ωB97M-V_dipole_D": 6.73, "ωB97M-V_SMD_solvation_energy_kJ_per_mol": -139.5, "CCSD_T1_diagnostic": 0.0174, "B3LYP-D4_zero_point_energy_kJ_per_mol": 245.1, "symmetry_number": 1, "searched": {"relaxations by the learned potential": 264, "constitutions ranked by DFT": 5, "forms that DFT began to relax": 6}, "B3LYP-D4_harmonic_wavenumbers_cm⁻¹": "127 134 138 152 163 181 188 199 219 225 229 247 276 308 321 409 414 562 610 613 660 676 776 800 988 1039 1059 1587 1588 3683 3685 3730 3743 3745 3753 3756", "B3LYP-D4_atoms_Å": "Pt 0.000 0.000 0.000; Cl 0.386 1.874 1.405; O -0.691 1.096 -1.471; O -0.316 -1.624 -1.112; O -1.959 -0.166 0.773; O 0.653 -1.284 1.547; O 1.825 0.120 -0.704; H -0.649 -1.284 -1.960; H 1.877 -0.603 -1.353; H 1.520 -1.672 1.321; H 0.095 1.465 -1.910; H -2.514 0.599 0.534; H 0.794 -0.800 2.382; H -2.395 -0.941 0.371", "its_clusters_with_outer_waters": [{"hydrogen_bonds_given_to_the_outer_waters": 7, "hydrogen_bonds_taken_from_them": 7, "ωB97M-V_charge_on_them_e": 0.03, "B3LYP-D4_bonds_to_the_centre_Å": {"Cl": [2.355], "OH": [1.99, 1.992, 2.02], "H₂O": [2.064, 2.071]}, "ωB97M-V_chemical_potential_less_that_with_no_outer_waters_kJ_per_mol": -37.3}], "the_first_cluster's_B3LYP-D4_atoms_Å": "Pt 0.000 0.000 0.000; Cl -0.328 1.897 1.358; O -0.625 1.009 -1.600; O 0.302 -1.648 -1.129; O -1.946 -0.611 0.357; O 0.566 -1.116 1.641; O 1.882 0.573 -0.302; H -0.128 -1.492 -1.991; H 2.373 -0.212 -0.633; H 1.254 -1.822 1.439; H 0.123 1.561 -1.917; H -2.617 0.139 0.502; H 0.969 -0.567 2.390; H -2.322 -1.177 -0.399; O -0.964 -3.868 -0.261; H -1.373 -3.613 0.597; H -0.468 -3.053 -0.543; O -1.423 -0.824 -3.361; H -1.340 -0.600 -4.299; H -1.154 -0.019 -2.840; O 3.267 1.536 1.791; H 2.765 1.187 1.004; H 4.164 1.182 1.697; O 1.223 -5.261 0.563; H 0.970 -5.850 1.289; H 0.375 -4.842 0.257; O 1.734 2.487 -2.172; H 2.173 2.193 -2.984; H 1.960 1.798 -1.492; O -2.695 2.702 -1.350; H -1.914 2.090 -1.447; H -3.177 2.632 -2.188; O -2.936 -2.145 -1.511; H -2.419 -2.943 -1.276; H -2.491 -1.779 -2.310; O -3.740 1.247 0.657; H -4.601 0.881 0.402; H -3.477 1.850 -0.090; O 1.746 0.194 3.571; H 1.142 0.833 3.981; H 2.362 0.743 3.014; O 2.983 -1.893 -1.236; H 3.070 -2.305 -0.352; H 2.002 -1.914 -1.367; O 2.428 -2.963 1.298; H 2.953 -3.071 2.105; H 2.033 -3.855 1.101; O -2.141 -2.846 2.085; H -2.081 -1.966 1.657; H -1.474 -2.818 2.788"}], "run_times": ["a search by a learned potential (OrbMol-v2, with a cheap continuum), with single points by B3LYP-D4 in C-PCM water in PySCF, 3 runs (3 to 15 atoms): 18 to 111 s each on 8 vCPUs (AMD EPYC).", "relaxation of the likeliest forms by B3LYP-D4 in C-PCM water, in PySCF, 2 runs (14 to 15 atoms): 292 to 360 s each on 8 vCPUs (AMD EPYC, Intel Xeon).", "a search by a learned potential (OrbMol-v2, with a cheap continuum), with single points and forces by B3LYP-D4 in C-PCM water in PySCF, 2 runs (14 to 15 atoms): 138 to 183 s each on 8 vCPUs (AMD EPYC).", "relaxation of the likeliest forms by B3LYP-D4 in C-PCM water, in PySCF (3 atoms): 17 s on 4 vCPUs (AMD EPYC).", "vibrations by B3LYP-D4 in C-PCM water, in PySCF (3 atoms): 5 s on 4 vCPUs (AMD EPYC).", "def2-TZVPD single points in PySCF, in four functionals in SMD water, and in ωB97M-V also in C-PCM and a vacuum, 9 runs (1 to 15 atoms): 9 to 393 s each on 4 vCPUs (AMD EPYC).", "vibrations by B3LYP-D4 in C-PCM water, in PySCF, 2 runs (14 to 15 atoms): 176 to 197 s each on 16 vCPUs (AMD EPYC).", "a search of outer waters by a learned potential (OrbMol-v2, with a cheap continuum), 7 runs (37 to 51 atoms): 419 to 1,136 s each on 32 vCPUs (AMD EPYC, Intel Xeon).", "relaxation with outer waters by B3LYP-D4 in C-PCM water, in PySCF, 7 runs (37 to 51 atoms): 310 to 800 s each on 16 vCPUs (AMD EPYC, Intel Xeon).", "vibrations with outer waters by B3LYP-D4 in C-PCM water, in PySCF, 11 runs (37 to 51 atoms): 642 to 2,057 s each on 32 vCPUs (AMD EPYC, Intel Xeon).", "def2-TZVPD single points in PySCF, in three functionals in SMD water, 4 runs (50 to 51 atoms): 1,020 to 1,348 s each on 16 vCPUs (AMD EPYC).", "single point by B3LYP-D4 in C-PCM water, in PySCF (1 atoms): 11 s on 4 vCPUs (AMD EPYC).", "def2-TZVPD single points in PySCF, in three functionals in SMD water, 3 runs (37 atoms): 535 to 639 s each on 8 vCPUs (AMD EPYC, Intel Xeon)."]}